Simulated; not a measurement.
{"material": "amorphous Si₅₈Mg₄₂ oxynitride with 41% N", "family": "silicate glasses and oxynitrides", "design": {"base": "Si", "second": "Mg", "second_percent": 42, "third": null, "third_percent": 0, "fourth": null, "fourth_percent": 0, "nitrogen": 41}, "nominal_atomic_percent": {"Mg": 18.17, "N": 23.26, "O": 33.47, "Si": 25.1}, "method": "One cell of this glass, which learned potentials quenched from the melt and DFT then relaxed. One cell's values scatter about the glass's. Springs kept the hot anions from pairing. So fast a quench leaves more disorder than a real glass has, and the composition may really crystallise or unmix. VASP then calculated the cells in r²SCAN+rVV10 at one k-point, without spin. A cell counts as relaxed if no force is over 0.15 eV/Å. A learned potential proposes how the ions follow a strain or a field, and directions in which it slides are pinned. That can leave one cell's modulus a fifth too high. The moduli are Voigt's averages, an upper bound. Neighbours are counted within 1.32 times the cation's usual distance to its three nearest anions, and their means are over the cations. The mean bond length averages each kind of bond's median. The formation energy is from the elements' crystals and molecules, whose runs had their own cutoff and k-meshes, with no correction. The electrons' responses are plain r²SCAN's. The spectrum is of independent electrons on a finer mesh, with the empty bands raised by HSE06's shift. Tauc's line is fitted where α is 30,000 to 200,000 per cm, and no gap is given where it ends well below the cells' lowest transitions. The index is at 633 nm, from ε∞ in a finite field, with that spectrum's dispersion.", "check_against_measurements": {"summary": "Against measurements on dense films and bulk glasses of oxides and oxynitrides, this method's mean error, and its root-mean-square error in a change, were: density 1% low and 5% (45 cases); Young's modulus 18% low and 21% (29 cases); index 1% high and 3% (34 cases); dielectric constant κ 3% low and 37% (76 cases); Tauc gap 13% low and 23% (31 cases, and 1 with no value). Over amorphous materials of all sorts, they were 1% high and 2% for 50 bond lengths, and 1% high and 13% for 53 coordination numbers. No formation energy or thermal conductivity was compared.", "properties": {"density": {"bar": "met", "least_change_taken_as_resolved": "12%"}, "Young's modulus": {"bar": "missed, with an error in a change of 21% (23% among films), against a bar of 11% and 64% for predicting no change", "least_change_taken_as_resolved": "26%"}, "refractive index": {"bar": "missed, with an error in a change of 4.1% among films, against a bar of 3.5% and 19% for predicting no change", "least_change_taken_as_resolved": "7%"}, "dielectric constant κ": {"bar": "missed, with an error in a change of 37% (45% among films), against a bar of 15% and 90% for predicting no change", "least_change_taken_as_resolved": "45%"}, "Tauc gap": {"bar": "missed, with an error in a change of 23%, against a bar of 9% and 39% for predicting no change", "least_change_taken_as_resolved": "26%"}, "mean bond length": {"bar": "missed, with an error in a change of 2.7% among films, against a bar of 2% and 22% for predicting no change", "least_change_taken_as_resolved": "4%"}, "mean coordination number": {"bar": "missed, with an error in a change of 13% (15% among films), against a bar of 10% and 69% for predicting no change", "least_change_taken_as_resolved": "17%"}}}, "atoms_in_the_cell": {"Mg": 18, "N": 24, "O": 34, "Si": 26}, "density_g_per_cm3": 2.878, "youngs_modulus_gpa": 143.807, "mean_coordination": 4.341, "mean_bond_length_angstrom": 1.87, "formation_energy_ev_per_atom": -2.181, "static_dielectric_constant": 8.502, "refractive_index": 1.775, "tauc_gap_ev": 4.851, "bulk_modulus_gpa": 92.37, "shear_modulus_gpa": 57.962, "electronic_dielectric_constant": 3.084, "hse06_gap_between_levels_at_gamma_ev": 4.137, "failures": [], "structure_from_the_learned_potential": {"cubic_cell_side_angstrom": 10.604, "positions_angstrom": {"Mg": [[1.573, 5.715, 5.845], [8.552, 2.209, 5.059], [6.756, 1.014, 2.855], [6.219, 7.075, 6.334], [3.696, 1.649, 2.431], [6.301, 6.521, 10.071], [3.547, 5.833, 0.296], [6.932, 9.44, 8.354], [0.392, 6.157, 10.471], [0.367, 3.117, 3.414], [9.153, 5.645, 5.714], [8.121, 4.343, 0.382], [8.996, 1.617, 8.983], [5.714, 9.018, 0.981], [10.446, 9.036, 6.359], [1.837, 3.081, 0.164], [1.464, 1.106, 7.626], [3.876, 0.434, 9.923]], "N": [[9.574, 3.886, 1.917], [8.964, 0.015, 5.331], [5.975, 4.58, 0.265], [7.141, 7.432, 1.421], [6.005, 7.041, 4.2], [2.037, 1.203, 9.624], [8.89, 1.241, 2.791], [4.398, 8.685, 5.634], [8.084, 2.293, 0.235], [2.09, 6.314, 9.1], [3.48, 4.041, 9.776], [8.194, 8.485, 9.635], [0.215, 8.396, 8.298], [2.187, 5.626, 3.875], [8.592, 6.371, 3.64], [9.425, 3.918, 4.596], [10.241, 8.167, 0.494], [2.725, 4.329, 6.993], [3.045, 0.218, 3.68], [2.079, 8.334, 2.316], [1.734, 10.073, 6.164], [7.029, 4.774, 2.724], [10.018, 9.147, 3.196], [3.106, 8.799, 8.26]], "O": [[0.844, 4.093, 9.221], [4.287, 4.907, 2.245], [10.396, 2.255, 7.676], [6.586, 1.908, 4.594], [7.456, 5.472, 6.719], [0.927, 10.345, 1.266], [5.25, 9.651, 9.494], [8.933, 6.01, 10.51], [8.728, 3.951, 8.538], [4.527, 7.474, 10.522], [6.443, 0.26, 6.578], [2.032, 7.459, 6.561], [5.42, 2.53, 2.168], [0.52, 1.03, 4.129], [1.86, 5.796, 1.19], [4.652, 8.836, 2.74], [3.674, 10.56, 1.204], [7.375, 0.622, 9.032], [6.555, 9.738, 4.192], [10.26, 7.355, 5.333], [0.114, 2.003, 0.641], [6.524, 0.198, 1.058], [2.302, 3.157, 2.444], [10.576, 5.027, 6.943], [0.158, 6.839, 2.657], [4.696, 2.311, 6.614], [7.535, 8.614, 6.532], [5.626, 7.351, 8.266], [3.829, 3.582, 4.53], [7.364, 2.701, 6.789], [10.11, 0.006, 9.658], [5.959, 4.128, 8.387], [2.239, 1.958, 5.808], [5.357, 1.988, 9.975]], "Si": [[5.132, 3.632, 9.73], [3.394, 3.14, 6.043], [2.438, 4.731, 8.595], [9.242, 2.262, 1.471], [8.719, 4.613, 3.23], [2.999, 8.879, 6.458], [5.72, 4.099, 1.908], [0.777, 0.643, 10.539], [7.022, 6.552, 2.967], [1.963, 0.556, 4.876], [1.74, 7.687, 8.222], [3.218, 9.637, 2.487], [9.816, 7.522, 3.794], [4.51, 8.26, 9.053], [1.766, 6.631, 2.588], [7.43, 9.922, 5.594], [6.131, 1.785, 6.111], [5.296, 8.541, 4.242], [9.706, 0.138, 3.786], [10.338, 3.851, 7.985], [9.837, 8.927, 9.536], [0.476, 8.874, 1.824], [3.122, 4.376, 3.287], [6.836, 1.204, 10.441], [8.538, 7.539, 0.411], [7.355, 4.14, 7.581]]}}, "structure_relaxed_by_dft": {"cubic_cell_side_angstrom": 10.572, "positions_angstrom": {"Mg": [[1.531, 5.722, 5.82], [8.528, 2.212, 5.052], [6.727, 0.997, 2.849], [6.179, 7.035, 6.319], [3.677, 1.612, 2.348], [6.297, 6.485, 10.011], [3.542, 5.813, 0.313], [6.916, 9.423, 8.315], [0.375, 6.103, 10.42], [0.398, 3.147, 3.435], [9.11, 5.672, 5.714], [8.083, 4.336, 0.429], [8.967, 1.653, 8.967], [5.689, 8.981, 0.964], [10.425, 9.018, 6.322], [1.802, 3.114, 0.19], [1.448, 1.111, 7.592], [3.853, 0.399, 9.849]], "N": [[9.57, 3.883, 1.929], [8.962, 0.002, 5.331], [5.948, 4.562, 0.265], [7.119, 7.405, 1.42], [5.964, 7.001, 4.195], [2.036, 1.228, 9.581], [8.851, 1.243, 2.802], [4.41, 8.69, 5.633], [8.042, 2.296, 0.262], [2.089, 6.316, 9.086], [3.457, 4.024, 9.753], [8.158, 8.45, 9.597], [0.206, 8.382, 8.255], [2.164, 5.584, 3.866], [8.557, 6.366, 3.657], [9.412, 3.924, 4.618], [10.21, 8.137, 0.476], [2.706, 4.33, 6.974], [3.051, 0.216, 3.643], [2.075, 8.283, 2.293], [1.737, 10.051, 6.128], [7.021, 4.753, 2.714], [9.997, 9.123, 3.175], [3.092, 8.806, 8.254]], "O": [[0.811, 4.124, 9.223], [4.28, 4.91, 2.243], [10.371, 2.278, 7.65], [6.562, 1.884, 4.587], [7.416, 5.456, 6.694], [0.937, 10.305, 1.237], [5.26, 9.607, 9.456], [8.893, 5.975, 10.473], [8.686, 3.944, 8.522], [4.517, 7.448, 10.499], [6.436, 0.236, 6.571], [2.058, 7.44, 6.548], [5.391, 2.515, 2.161], [0.529, 1.035, 4.102], [1.837, 5.729, 1.179], [4.649, 8.795, 2.726], [3.677, 10.474, 1.159], [7.364, 0.629, 9.004], [6.56, 9.695, 4.172], [10.278, 7.334, 5.304], [0.108, 2.001, 0.629], [6.509, 0.177, 1.063], [2.313, 3.135, 2.449], [10.53, 5.071, 6.952], [0.143, 6.81, 2.628], [4.664, 2.27, 6.619], [7.526, 8.558, 6.507], [5.587, 7.294, 8.233], [3.863, 3.596, 4.541], [7.341, 2.686, 6.777], [10.07, 0.015, 9.613], [5.916, 4.114, 8.354], [2.227, 1.976, 5.759], [5.329, 1.966, 9.949]], "Si": [[5.104, 3.611, 9.703], [3.385, 3.137, 6.035], [2.428, 4.736, 8.578], [9.217, 2.262, 1.484], [8.705, 4.605, 3.243], [3.001, 8.871, 6.446], [5.704, 4.083, 1.907], [0.781, 0.65, 10.488], [6.992, 6.53, 2.965], [1.971, 0.562, 4.84], [1.734, 7.68, 8.202], [3.214, 9.586, 2.466], [9.791, 7.506, 3.775], [4.491, 8.224, 9.024], [1.748, 6.58, 2.571], [7.427, 9.876, 5.579], [6.108, 1.762, 6.107], [5.286, 8.514, 4.231], [9.685, 0.143, 3.774], [10.296, 3.874, 7.97], [9.795, 8.902, 9.496], [0.479, 8.837, 1.8], [3.132, 4.353, 3.292], [6.814, 1.194, 10.419], [8.507, 7.508, 0.408], [7.317, 4.129, 7.563]]}}, "run_times": ["melt and quench on the learned potential PET-MAD-S 1.6 (with VASP's single points, to correct its pressure), 6 runs (101 to 104 atoms): 4,515 to 10,788 s each on 4 vCPUs (AMD EPYC, Intel Xeon).", "r²SCAN+rVV10 relaxation in VASP, 6 runs (101 to 104 atoms): 200 to 408 s each on 16 vCPUs (AMD EPYC).", "r²SCAN response to a field in VASP, 4 runs (102 to 104 atoms): 570 to 1,303 s each on 16 vCPUs (AMD EPYC).", "r²SCAN+rVV10 force constants in VASP, 4 runs (102 to 104 atoms): 397 to 778 s each on 16 vCPUs (AMD EPYC, Intel Xeon).", "r²SCAN+rVV10 elastic constants in VASP, 6 runs (101 to 104 atoms): 472 to 1,268 s each on 16 vCPUs (AMD EPYC, Intel Xeon).", "HSE06 levels in VASP, 4 runs (102 to 104 atoms): 96 to 156 s each on 16 vCPUs (AMD EPYC).", "r²SCAN optical spectrum in VASP, 4 runs (102 to 104 atoms): 348 to 773 s each on 16 vCPUs (AMD EPYC)."]}